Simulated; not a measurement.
{"formula": "C15H12CoN6O3", "space_group": "P-1", "property": "effective masses", "method": {"name": "r²SCAN+rVV10 without spin–orbit coupling or phonons, as the bare bands' conductivity masses, averaged over each edge's carriers at 300 K", "program": "The DFT code and BoltzTraP2 26.3.1"}, "notes": ["A carrier's mass is the harmonic mean over directions.", "The distance to the next band is the least at one k-point, among the states within 0.1 eV of the edge.", "A density-of-states mass is that of one band with both spins which would hold as many carriers.", "The moments are held in their order, which a real crystal may have lost at 300 K. Another order, even of nearly the same energy, can halve or double a heavy mass.", "Values are capped at 50 mₑ. A heavier mass is only rough, and the interpolation's noise can make it far too light.", "Coordinates of k are in the reciprocal axes of the conventional cell.", "The remaining notes are on the crystal's structure and ground state.", "Without a U, the gap in r²SCAN+rVV10 of a compound with moments on an open d shell can be several times too narrow.", "r²SCAN+rVV10 can choose the wrong magnetic order, or give one to a crystal that really has none."], "caution": "Some of these results are doubtful; see the notes after them.", "values": {"electron_mass_mₑ": 21, "electron_masses_by_direction_mₑ": {"at 2° from [1−10]": 7.4, "at 5° from [110]": "over 50", "normal to the ab plane": "over 50"}, "electron_mass_within_layers_mₑ": 15, "electron_density_of_states_mass_mₑ": 7.5, "effective_density_of_conduction_states_at_300_K_per_cm3": 5.2e+20, "conduction_bottom_at": "zone-boundary point k = (0.5, 0, 0.5)", "distance_to_the_next_conduction_band_of_its_spin_eV": 0.09, "distance_to_the_conduction_bottom_of_the_other_spin_eV": 1.61, "hole_mass_mₑ": 2.7, "hole_masses_by_direction_mₑ": {"at 9° from [1−1−1]": 1.3, "at 15° from [1−11]": 3.5, "at 13° from [110]": 20}, "hole_mass_within_layers_mₑ": 2.0, "hole_density_of_states_mass_mₑ": 2.6, "effective_density_of_valence_states_at_300_K_per_cm3": 1.1e+20, "valence_top_at": "zone-boundary point k = (0, 0.5, 0.5)", "distance_to_the_next_valence_band_of_its_spin_eV": 0.11, "distance_to_the_valence_top_of_the_other_spin_eV": 0.05}, "structure": {"cell": {"a": 7.628, "b": 8.645, "c": 12.262, "alpha": 88.54, "beta": 82.25, "gamma": 87.67}, "sites": [["Co", "1a", 0, 0, 0], ["Co", "1g", 0, 0.5, 0.5], ["C", "2i", 0.032, 0.3635, 0.2635], ["C", "2i", 0.0842, 0.1523, 0.5755], ["C", "2i", 0.1271, 0.0175, 0.7423], ["C", "2i", 0.1628, 0.6967, 0.1024], ["C", "2i", 0.1549, 0.023, 0.6271], ["C", "2i", 0.2728, 0.9142, 0.5706], ["C", "2i", 0.3096, 0.2283, 0.9752], ["C", "2i", 0.3517, 0.9517, 0.2892], ["C", "2i", 0.3685, 0.8526, 0.4768], ["C", "2i", 0.3846, 0.4099, 0.3993], ["C", "2i", 0.3914, 0.7914, 0.5793], ["C", "2i", 0.4213, 0.8482, 0.3631], ["C", "2i", 0.4251, 0.6859, 0.7599], ["C", "2i", 0.4461, 0.2602, 0.6777], ["C", "2i", 0.4769, 0.6878, 0.646], ["O", "2i", 0.0668, 0.5445, 0.6529], ["O", "2i", 0.189, 0.8275, 0.0293], ["O", "2i", 0.1668, 0.1614, 0.0465], ["N", "2i", 0.0262, 0.2636, 0.5364], ["N", "2i", 0.1049, 0.0152, 0.8379], ["N", "2i", 0.266, 0.4877, 0.4386], ["N", "2i", 0.2962, 0.0375, 0.2267], ["N", "2i", 0.3334, 0.3492, 0.7088], ["N", "2i", 0.3758, 0.6875, 0.8536], ["H", "2i", 0.0762, 0.2567, 0.3022], ["H", "2i", 0.0678, 0.6193, 0.0754], ["H", "2i", 0.0509, 0.664, 0.7986], ["H", "2i", 0.155, 0.4749, 0.6826], ["H", "2i", 0.1484, 0.4233, 0.2242], ["H", "2i", 0.2129, 0.1195, 0.1133], ["H", "2i", 0.1129, 0.7384, 0.1842], ["H", "2i", 0.2891, 0.6332, 0.1053], ["H", "2i", 0.2598, 0.7884, 0.9615], ["H", "2i", 0.2546, 0.2859, 0.907], ["H", "2i", 0.3734, 0.312, 0.0204], ["H", "2i", 0.4075, 0.139, 0.9429]], "relaxed_in": "r²SCAN+rVV10", "starting_structure": "a measured one from the Crystallography Open Database"}, "ground_state": {"method": "r²SCAN+rVV10", "program": "dft", "energy_above_hull_meV_per_atom": 384, "magnetic_order": "ferromagnetic", "kind_of_order_is_decided_in_this_method": false}, "notes_on_the_results": {"notes": ["Electrons, whose edge lies at the zone-boundary point k = (0.5, 0, 0.5): 7.36 mₑ at 2° from [1−10], 200 at 5° from [110] and 4300 normal to the ab plane, with a harmonic mean of 21.3. Within the layers the mass runs from 7.36 mₑ along [1−10] to 1200 at 20° from the normal to the ab plane, with a harmonic mean of 14.6, or 12.8 with the heavier counted as 50. Their density-of-states mass, that of one band with both spins which would hold as many carriers as all their valleys do, is 7.52 mₑ. At the edge's own wavevector, the next band of its spin lies 0.14 eV higher. Among the states within 0.1 eV of the edge, that vertical distance falls to about 0.09 eV. The other spin's edge lies about 1.61 eV higher.", "The gap of these bands, 1.26 eV, is well under HSE06's, 3.08, but HSE06 can overstate the gaps of such compounds, so either may be the nearer.", "The remaining notes are on the crystal's structure and ground state.", "Its volume ends 6% smaller than in the measured structure from which it began. The calculation leaves out thermal and zero-point expansion.", "The magnetic order is undecided, since the lowest states are too close to rank with confidence. The spins lie 7.4 Å or more apart and hardly couple, so they would be paramagnetic at all but the lowest temperatures."], "on_the_method": {"known_error": "We have no test on magnets or on bands as narrow as its electrons', whose masses depend strongly on the functional, and whose real carriers often hop as small polarons."}}, "run_times": {"this_property": ["r²SCAN+rVV10 single point with band energies, 6 runs (74 atoms, 64 k-points, spin-polarised): from 72 s (bands at 28 k-points) to 4.3 min (bands at 320 k-points) on 16 vCPUs (AMD EPYC), summing to 18 min.", "BoltzTraP2, band interpolation and Boltzmann transport (74 atoms, 7 bands, 592 irreducible k-points): 14 s on 4 vCPUs (Intel Xeon).", "Together these used 4.7 vCPU-hours."]}}